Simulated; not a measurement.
{"formula": "K3Os(SO2)(CN)4·H2O", "space_group": "P-1", "property": "Mössbauer parameters", "of": {"nucleus": "189Os"}, "method": {"name": "r²SCAN+rVV10", "program": "dft", "known_error": "These runs use's own PAW data, which differ from the ground state's."}, "notes": ["The parameters are for atoms at rest. Velocities are for the γ ray of 36.2 keV. The coupling is eQVzz, for the ground level's tabulated quadrupole moment Q of +860 mb (Stone, IAEA, INDC(NDS)-0833, 2021).", "The isomer shift is against a source of ¹⁸⁹Ir, from the density at the nucleus by a straight line that is fitted to the measured shifts of 5 sites. So few sites, none of them in an alloy, make the known error itself unsure, and three of them are complex ions, which we calculated in salts of our own choice. We haven't compared this nucleus's calculated couplings with measured ones.", "Spin–orbit coupling is left out, which can move the gradients at and beside Os. In our tests it moved some heavy elements' by next to nothing, and Bi's in Bi₂Se₃ by over half.", "Where the asymmetry is near 1, the signs and Vzz's axis say little.", "The remaining notes are on the crystal's structure and ground state.", "The gap in r²SCAN+rVV10 is typically 20 to 30% too narrow, by our tests."], "values": {"sites": {"Os": {"isomer_shift_mm_per_s": 0.3, "quadrupole_coupling_mm_per_s": 26.32, "Vzz_1e21_V_per_m2": 37.0, "asymmetry": 0.99}}}, "structure": {"cell": {"a": 7.863, "b": 8.732, "c": 8.913, "alpha": 84.56, "beta": 64.25, "gamma": 82.69}, "sites": [["K", "2i", -0.0001, 0.2478, 0.0831], ["K", "2i", 0.2213, 0.3813, 0.5702], ["K", "2i", 0.239, 0.8551, 0.4392], ["Os", "2i", 0.4932, 0.3411, 0.0587], ["C", "2i", 0.2888, 0.2208, 0.2342], ["C", "2i", 0.3195, 0.8476, 0.0013], ["C", "2i", 0.4159, 0.6301, 0.7637], ["C", "2i", 0.4146, 0.2834, 0.885], ["O", "2i", 0.081, 0.5349, 0.1237], ["O", "2i", 0.1706, 0.0439, 0.6894], ["O", "2i", 0.1898, 0.5912, 0.3275], ["N", "2i", 0.1576, 0.1656, 0.3378], ["N", "2i", 0.1956, 0.9459, 0.0443], ["N", "2i", 0.3602, 0.6337, 0.6611], ["N", "2i", 0.3749, 0.237, 0.7868], ["H", "2i", 0.0424, 0.0517, 0.7794], ["H", "2i", 0.2488, 0.0811, 0.7355], ["S", "2i", 0.2511, 0.5435, 0.1542]], "relaxed_in": "r²SCAN+rVV10", "starting_structure": "a measured one from the Crystallography Open Database"}, "ground_state": {"method": "r²SCAN+rVV10", "program": "dft", "energy_above_hull_meV_per_atom": 159, "magnetic_order": "none"}, "notes_on_the_results": {"notes": ["At Os the asymmetry is so near 1 that the quadrupole coupling and Vzz have no sign.", "By Löwdin's projections in the DFT code, Os's d orbitals hold 6.88 electrons, and dxy + dx²−y² − (dxz + dyz)/2 − dz² is +0.10, with z along the axis of Vzz. These counts move charge from anions to cations, so they compare only between sites with like neighbours, and to about 0.03 electron. A positive imbalance makes Vzz more positive, but uneven p orbitals, which aren't counted, often outweigh it."]}, "run_times": {"this_property": ["r²SCAN+rVV10 single point with electric field gradients (36 atoms, 80 k-points): 2.2 min on 4 vCPUs (Intel Xeon).", "r²SCAN+rVV10 single point (36 atoms, 80 k-points): 62 s on 16 vCPUs (AMD EPYC).", "Together these used 25 vCPU-minutes."]}}